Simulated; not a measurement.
{"formula": "Pa2TeO8", "space_group": "C2/m", "property": "band gap", "method": {"name": "HSE06, without phonons or spin–orbit coupling, but for the values that name the coupling", "program": "dft", "known_error": "In our three tests on gaps that end in an empty f level, HSE06 without spin–orbit coupling lay 0 to 1.1 eV above the measured optical gap."}, "notes": ["The change that spin–orbit coupling makes to the gap is from HSE06 made self-consistent with it.", "Coordinates of k are in the reciprocal axes of the conventional cell.", "The remaining notes are on the crystal's structure and ground state.", "Few compounds of Pa have been made, so a missing competing phase is likelier than usual."], "structure": {"cell": {"a": 9.177, "b": 7.05, "c": 4.637, "beta": 108.8}, "sites": [["Pa", "4i", 0.3361, 0, 0.6558], ["Te", "2a", 0, 0, 0], ["O", "4i", 0.1319, 0, 0.7634], ["O", "4i", 0.4229, 0, 0.2038], ["O", "8j", 0.1358, 0.1868, 0.2571]], "relaxed_in": "r²SCAN", "starting_structure": "a calculated one from the Alexandria database"}, "values": {"band_gap_eV": 3.7, "gap_type": "indirect", "valence_top_at": "zone-boundary point k = (0, 0, 0.5)", "conduction_bottom_at": "zone-boundary point k = (1, 0, −0.5)", "least_direct_gap_eV": 4.09, "least_direct_gap_at": "Γ", "band_gap_with_spin_orbit_eV": 3.73, "least_direct_gap_with_spin_orbit_eV": 4.06}, "ground_state": {"method": "r²SCAN", "program": "dft", "energy_above_hull_meV_per_atom": 0, "band_gap_eV": 2.55, "band_gap_with_spin_orbit_eV": 2.56, "magnetic_order": "none"}, "run_times": {"this_property": ["HSE06 single point with band energies, 2 runs (11 atoms): 36 s (36 k-points, bands at 1 k-point) and 93 s (75 k-points, bands at 6 k-points) on 16 vCPUs (Intel Xeon).", "HSE06+SOC single point with band energies (11 atoms, 36 k-points, bands at 1 k-point): 77 s on 16 vCPUs (AMD EPYC).", "Together these used 55 vCPU-minutes."]}}